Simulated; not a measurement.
{"formula": "KNbO3", "space_group": "P4mm", "property": "dielectric response", "method": {"name": "r²SCAN perturbation theory, at 0 K", "program": "dft", "known_error": "In our tests against measurements, in r²SCAN, electronic permittivities over 5, in transition metals' compounds, were typically 16% too high (12 crystals)."}, "notes": ["The indices and the reflectance, at normal incidence, hold well below the gap and above the vibrations, and the polarisability is by Clausius and Mossotti's relation. A single permittivity is a mean over directions, and the single index and the reflectance follow from the mean electronic permittivity. The principal indices are listed lowest first, and the birefringence is their spread.", "Tensors have x along a and y in the plane of a and b, and a Born tensor is that of the atom at its site's listed position, with a row for each direction of the field. An element's sites are numbered in the structure's order.", "The listed frequencies are harmonic, at Γ and transverse, with each degenerate set given once, and a negative one is imaginary. Stability away from Γ wasn't calculated.", "The remaining notes are on the crystal's structure and ground state.", "The gap in r²SCAN is typically 20 to 30% too narrow, by our tests."], "values": {"static_permittivity": null, "electronic_permittivity": 5.07, "ionic_permittivity": null, "refractive_index": 2.25, "principal_refractive_indices": [2.103, 2.323, 2.323], "birefringence": 0.22, "reflectance_below_the_gap": 0.148, "electronic_polarisability_Å3_per_formula_unit": 8.92, "static_permittivity_tensor": null, "electronic_permittivity_tensor": [[5.39, 0, 0], [0, 5.39, 0], [0, 0, 4.42]], "born_charges_e": [{"site": "K", "mean": 1.14, "tensor": [[1.13, 0, 0], [0, 1.13, 0], [0, 0, 1.18]]}, {"site": "Nb", "mean": 8.11, "tensor": [[8.86, 0, 0], [0, 8.86, 0], [0, 0, 6.62]]}, {"site": "O1", "mean": -2.67, "tensor": [[-1.49, 0, 0], [0, -1.49, 0], [0, 0, -5.02]]}, {"site": "O2", "mean": -3.29, "tensor": [[-1.7, 0, 0], [0, -6.79, 0], [0, 0, -1.39]]}], "infrared_active_frequencies_cm-1": [-124, 185, 189, 277, 321, 494, 618], "permittivity_that_each_adds": null, "other_optical_frequencies_cm-1": [275], "highest_polar_longitudinal_frequency_cm-1": 839}, "measured": ["The measured highest Raman-active phonon that isn't an LO mode is about 602 cm⁻¹, at room temperature, by Raman scattering, on a polycrystal, for the crystal whose published structure has space group Amm2 (Zhang et al., Nanomaterials, 2021).", "A measured frequency includes anharmonicity, which a harmonic one leaves out, and a mode that the measurement doesn't see can lie higher.", "Measured on KNbO3 (Amm2): electronic permittivity 4.69.", "Measured on KNbO3 (orthorhombic perovskite, Amm2): highest zone-centre phonon 600 cm⁻¹ (ceramic, 300 K, Raman).", "Measured on KNbO3 (orthorhombic perovskite, Amm2): highest zone-centre phonon 602 cm⁻¹ (ceramic, 300 K, Raman scattering).", "Measured on KNbO3 (orthorhombic perovskite, Amm2): highest zone-centre phonon 601 cm⁻¹ (ceramic, Raman).", "Measured on KNbO3 (Amm2): refractive index 2.33 (at 633 nm).", "Measured on KNbO3 (Amm2): refractive index 2.3.", "Measured on KNbO3 (orthorhombic, Amm2): size of the birefringence 0.1789 (single crystal, at 532 nm).", "Measured on KNbO3 (orthorhombic, Amm2): size of the birefringence 0.1323 (single crystal, at 1064 nm)."], "structure": {"cell": {"a": 3.975, "c": 4.107}, "sites": [["K", "1a", 0, 0, 0], ["Nb", "1b", 0.5, 0.5, 0.4829], ["O", "1b", 0.5, 0.5, 0.0337], ["O", "2c", 0.5, 0, 0.5269]], "relaxed_in": "r²SCAN", "starting_structure": "a calculated one from the Materials Project"}, "ground_state": {"method": "r²SCAN", "program": "dft", "energy_above_hull_meV_per_atom": 0, "magnetic_order": "none"}, "notes_on_the_results": {"notes": ["The static permittivity is too unsure to count as a result. A vibration at Γ is imaginary, at 124i cm⁻¹, so in r²SCAN the crystal would distort, unless zero-point motion or heat holds it. The ions' response holds only at a minimum. Moving the atoms along the vibration at 124i cm⁻¹ would lower the space group to Cm or Pm, or further, depending on how its components are combined. From the electrons and the real vibrations alone, the static permittivity would be 10.6 in the plane of a and b and 15.0 along c, with a mean of 12.0. That leaves out a polar vibration that came out imaginary or at zero, so a real crystal's value may be far higher for a field along that vibration's dipole.", "The lowest optical vibration's kinetic energy is 63% O and 36% Nb, and the highest one's 96% O.", "By site, the lowest vibration's kinetic energy is 54% O2 and 36% Nb."]}, "run_times": {"this_property": ["r²SCAN DFPT Γ-point phonons, permittivity and Born charges with their ground state (5 atoms, 250 k-points, further k-points of its own for the field's response): 38 s on 4 vCPUs (Intel Xeon)."]}}